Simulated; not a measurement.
{"formula": "CoMn3O8", "space_group": "P6_3mc", "property": "orbital make-up of the electronic states", "method": {"name": "r²SCAN+U (U = 2.3 eV on Co and 1.7 eV on Mn), with Löwdin's projections of the states", "program": "our DFT code", "known_error": "In our tests on eleven compounds of Cr to Ni, VASP's U, which acts on other orbitals than our DFT code's, gave the d states 1 to 9 points more of the valence edge, in one made the lowest empty state another band's, and moved the d states' centre up by up to 0.4 eV and the anion's p down by up to 0.6 in the five where those were compared, while another choice of orbitals often changes a share by 10 to 60% of itself."}, "notes": ["Our DFT code projects the states on free atoms' orbitals, made orthogonal by Löwdin's method, and our own script averages over energy, so counts and shares are approximate.", "A shell's centre is the mean energy of the middle 80% of its filled states, over all its element's atoms, and its marks are the means around their 10% and 90% points. Its count includes its share of the bonds, so a formally empty shell has one too.", "What a shell has below the lowest energy that is counted, as in the 2s bands of N, O and F, is left out, so its count can be short.", "Energies are from the valence-band top, and states are counted down to −12 eV. A shell may have gaps between its marks, so its centre is a mean and needn't be a level. Weight in a distant band can pull a mark far out, and the centre too.", "The U lowers the filled states of the shell that it acts on and raises the empty ones, so these figures depend on its size.", "The shares of the highest filled and the lowest empty state are means over any states that are degenerate with them. Those within 0.3 eV can differ, since a flatter band nearby can outweigh that state.", "The rest of the states lies in shells that aren't named, such as most elements' outer s, or in no orbital, as between the atoms. Most metals' empty p shells aren't projected on, so their neighbours' counts and shares take in part of that weight.", "The remaining notes are on the crystal's structure and ground state.", "In our tests on oxides, the gap in r²SCAN with a U missed measured ones by 0.5 eV on average, and was about as often too wide as too narrow.", "r²SCAN+U can choose the wrong magnetic order, or give one to a crystal that really has none."], "caution": "The crystal's structure or ground state is in some doubt; see the notes after the results.", "structure": {"cell": {"a": 5.66, "c": 8.519}, "sites": [["Co", "2b", "1/3", "2/3", 0], ["Mn", "6c", 0.1676, 0.8324, 0.2766], ["O", "2a", 0, 0, 0.1683], ["O", "2b", "1/3", "2/3", 0.3886], ["O", "6c", 0.169, 0.831, 0.8862], ["O", "6c", 0.4781, 0.5219, 0.1435]], "relaxed_in": "r²SCAN+U (U = 2.3 eV on Co and 1.7 eV on Mn)", "starting_structure": "a calculated one from the Materials Project"}, "values": {"filled_shells": {"Co 3d": {"electrons_per_atom": 6.9, "centre_eV": -3.71, "lower_mark_eV": -6.1, "upper_mark_eV": -1.2}, "Mn 3d": {"electrons_per_atom": 4.8, "centre_eV": -4.14, "lower_mark_eV": -6.4, "upper_mark_eV": -1.6}, "O 2p": {"electrons_per_atom": 4.8, "centre_eV": -3.28, "lower_mark_eV": -5.9, "upper_mark_eV": -0.9}}, "shares_within_0.3_eV_of_the_valence_band_top_percent": {"O 2p": 74, "Mn 3d": 16, "Co 3d": 8, "the rest": 2}, "shares_within_0.3_eV_of_the_conduction_band_bottom_percent": {"Co 3d": 68, "O 2p": 24, "Mn 3d": 6, "the rest": 2}, "shares_of_the_highest_filled_state_percent": {"O 2p": 73, "Mn 3d": 17, "Co 3d": 8, "the rest": 2}, "shares_of_the_lowest_empty_state_percent": {"Co 3d": 66, "O 2p": 21, "Mn 3d": 10, "the rest": 2}, "other_spins_edge_below_the_valence_band_top_eV": 0.59, "other_spins_edge_above_the_conduction_band_bottom_eV": 0.45, "top_and_bottom_have_opposite_spins": false}, "ground_state": {"method": "r²SCAN+U", "program": "our DFT code", "energy_above_hull_meV_per_atom": 92, "magnetic_order": "ferrimagnetic"}, "notes_on_the_results": {"notes": ["The remaining notes are on the crystal's structure and ground state.", "The gap depends on the magnetic order: on the k-points of the final runs in r²SCAN+U, an order with opposed spins at +2.1 meV per Co or Mn atom has a gap about 0.4 eV wider than the given order's.", "The electrons with a U may settle in several states, and this is the lowest that a search found in this cell."]}, "run_times": {"this_property": ["Our DFT code, r²SCAN+U single point with density of states (24 atoms, 75 k-points, 1,008-point k-mesh for the density of states, spin-polarised): 83 s on 16 vCPUs (Intel Xeon)."]}}